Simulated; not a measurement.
{"subject": "The resistance of narrow polycrystalline lines, built up from calculated scattering by phonons, walls and grain boundaries", "material": "Rh", "structure_type": "fcc", "space_group": "Fm-3m (225)", "assumed_line": "The line is assumed, and isn't taken from a real process. It fills a rectangular trench twice as deep as it's wide, at 295 K. Any liner covers both sides and the floor, and carries no current. The conductor is pure and fully ordered. Its grains are randomly oriented, each fills the whole section, and they meet on flat boundaries at right angles to the line. Unless stated, a grain is as long as the conductor is wide, and all four walls scatter every electron diffusely. What liner a conductor really needs isn't calculated.", "method": {"phonons": "Plane-wave PAW DFT, in r²SCAN, PBEsol and LAK (the meta-GGA of Lebeda, Aschebrock and Kümmel), of which the first is the main method. Each functional that has a value relaxed the perfect crystal at 0 K, without spin–orbit coupling, and the linearised Boltzmann equation was solved with its harmonic phonons and their couplings. That leaves out thermal expansion, anharmonicity, point defects, and scattering by other electrons or by spins. The program warns that its PAW datasets aren't fitted to LAK, but in five crystals ones made in the run, with relaxed cores, changed that bulk resistivity by under 0.3%.", "walls": "The section was then solved on the bulk's Fermi surface in the relaxation-time approximation, with each state's transport time from the nearest patch of that solution. Resistivities are averaged over 192 orientations, as for long grains in series. Surface states, confinement and changes of width along the line are left out, so a conductor under 5 nm wide gets no value.", "boundaries": "A boundary's specific resistance is from its Landauer transmission at 300 K in the same functional, less the perfect crystals' ballistic resistance, on a structure that r²SCAN relaxed at its own lattice from learned potentials' proposals. The mean is over clean, asymmetric, high-angle boundaries, drawn at random from those that fit a small cell. So it has no twin, low-angle boundary or impurity, unlike a real line's. The search may have missed a boundary's lowest form. All methods share a conductor's boundaries, so their agreement leaves out that sample's error.", "sum": "That mean, divided by the grains' length, is added to the single crystals' resistivity, by Matthiessen's rule. The resistance is that sum divided by the conductor's area inside any liner. Nothing is fitted to a measurement. In a test of that rule, free electrons with four metals' paths were traced through planes of the same transmission in a 12 nm trench. The lines came out about 3 to 13% over the sum if the planes passed all angles alike, most of all copper's, and 8 to 13% under it if they were smooth thin barriers, which reflect more at grazing angles.", "runs": "The table of runs leaves out the boundaries', the faces' and any other conductor's."}, "lab_checks": {"whole_lines": "No whole line was compared with a measurement. Its parts' methods were, on some conductors, and their errors carry over, not necessarily alike in each conductor.", "bulk": "This method passed its lab check on elemental metals. At room temperature the main method differed from the measured phonon-limited resistivities of 7 nonmagnetic cubic metals by 8% on average (6 too low), and gave no value for one hexagonal one. In the one magnet, whose scattering by spins it leaves out, it was 55% too low. It differed from less certain values for Ru by 13% on average (all too low).", "diffuse_walls": "This model passed its lab check on elemental metals' films. With diffuse faces the main method differed from 16 measured rises in resistivity of thin single-crystal films, of 6 elemental metals and nearly all from one laboratory, by 39% on average (12 too low), where our limit for passing is 50%, and gave about half of the one magnet's. It differed from 12 less certain values by a factor of 1.5 on average. An earlier study of this model missed a stricter limit on more films. Lines are unchecked. No compound has a firm check.", "elements'_general_boundaries": "This method missed its lab check. As a share of what measured polycrystals show for each boundary crossed, which is itself uncertain by up to twofold, the median resistance of three to five clean general boundaries was about 110% in Al, 30% in Cu and 30% in Ni. Against less certain measurements it was about 110% in Ag, 50% in Au and 90% in Mo. In Zn the search gave too few boundaries to compare. Earlier studies by this method missed too, as real boundaries in bulk metals resisted more than the calculated ones.", "elements'_coincidence_boundaries": "This method missed its lab check. As a share of what measured polycrystals show for each boundary crossed, which is itself uncertain by up to twofold, the median resistance of clean coincidence boundaries was about 90% in Al, 20% in Cu and 20% in Ni. Against less certain measurements it was about 50% in Au and 80% in Mo. Aluminium's coherent twin resisted 9 times as much as in its one measurement, in each of two programs. Earlier studies by this method missed too, as real boundaries in bulk metals resisted more than the calculated ones."}, "our_tests": "In r²SCAN, this crystal's films and square lines of 5 to 20 nm on the Cartesian axes differ by up to 1.1% between the relaxation-time approximation and a fuller solution.", "doubts": ["Some of these results are doubtful; see the notes after them."], "calculated_inputs": {"r²SCAN": {"bulk_resistivity_averaged_over_directions_uOhm_cm": 4.5, "bulk's_current_weighted_mean_free_path_nm": 7.86, "boundaries_calculated": 24, "their_mean_specific_resistance_fOhm_m2": 0.418, "its_standard_error_percent": 1.9, "their_least_and_most_fOhm_m2": [0.329, 0.474]}, "PBEsol": {"bulk_resistivity_averaged_over_directions_uOhm_cm": 4.1, "bulk's_current_weighted_mean_free_path_nm": 8.53, "boundaries_calculated": 24, "their_mean_specific_resistance_fOhm_m2": 0.427, "its_standard_error_percent": 1.8, "their_least_and_most_fOhm_m2": [0.338, 0.479]}, "LAK": {"bulk_resistivity_averaged_over_directions_uOhm_cm": 5.88, "bulk's_current_weighted_mean_free_path_nm": 6.26, "boundaries_calculated": 24, "their_mean_specific_resistance_fOhm_m2": 0.406, "its_standard_error_percent": 2.0, "their_least_and_most_fOhm_m2": [0.317, 0.465]}}, "trench_widths_nm": [6, 8, 10, 12, 15, 20, 30, 50], "resistivity_with_no_liner_in_r²SCAN_by_width_uOhm_cm": {"phonons": 4.5, "walls": [3.88, 2.88, 2.28, 1.88, 1.48, 1.09, 0.703, 0.41], "boundaries": [6.97, 5.22, 4.18, 3.48, 2.79, 2.09, 1.39, 0.836], "whole": [15.3, 12.6, 11.0, 9.85, 8.76, 7.67, 6.59, 5.74]}, "resistance_by_width_Ohm_per_um": {"with no liner": {"r²SCAN": [2130, 984, 548, 342, 195, 95.9, 36.6, 11.5], "PBEsol": [2090, 961, 532, 331, 187, 91.4, 34.6, 10.7], "LAK": [2310, 1090, 614, 389, 225, 113, 44.2, 14.2]}, "with a 0.5 nm liner": {"r²SCAN": [3010, 1260, 662, 399, 219, 104, 38.6, 11.8], "PBEsol": [2970, 1230, 644, 386, 211, 99.6, 36.5, 11.0], "LAK": [3240, 1380, 737, 450, 251, 122, 46.5, 14.6]}, "with a 1 nm liner": {"r²SCAN": [null, 1670, 819, 472, 249, 114, 40.8, 12.2], "PBEsol": [null, 1640, 799, 458, 240, 109, 38.5, 11.4], "LAK": [null, 1820, 905, 529, 284, 133, 49.0, 15.1]}, "with a 2 nm liner": {"r²SCAN": [null, null, 1380, 701, 331, 138, 45.7, 13.0], "PBEsol": [null, null, 1350, 683, 321, 133, 43.3, 12.1], "LAK": [null, null, 1500, 775, 374, 161, 54.7, 16.0]}}, "in_a_12_nm_trench_with_a_1_nm_liner": {"resistance_by_the_grains'_length_Ohm_per_um": {"a third of the conductor's width": {"r²SCAN": 835, "PBEsol": 829, "LAK": 883}, "the conductor's width": {"r²SCAN": 472, "PBEsol": 458, "LAK": 529}, "three times the conductor's width": {"r²SCAN": 351, "PBEsol": 334, "LAK": 412}, "endless": {"r²SCAN": 290, "PBEsol": 272, "LAK": 353}}, "range_across_methods_at_the_usual_length_as_percent_of_their_mean": 15.0}, "in_a_12_nm_trench_with_calculated_walls": {"method": "DFT gave the Bloch states' reflections at one face under a thin layer, which a learned potential quenched and DFT relaxed, and from those the share of their drift that a thick film loses there (1 for a diffuse face). One minus that is taken as Fuchs' specularity on all four walls of every grain, whatever their orientations, and a loss over 1 is extrapolated. That is only a rough guide, above all where the conductor is narrower than its mean free path.", "lab_check": "This method missed its lab check. The main method differed from 14 measured rises in resistivity of thin single-crystal films, of 6 elemental metals, by a factor of 1.8 on average (all too low), with a guessed roughness or cover and the other face diffuse. In the one magnet it was over fourfold too low. It differed from 12 measured effects of covering or roughening a face by a factor of 2.0 on average, and on differences between one metal's covers did hardly better than predicting none. Nearly all of those measurements are from one laboratory. No compound has a firm check. Earlier calculations of scattering at faces missed too.", "walls": [{"face": "Rh(111), under a thin quenched layer of SiO2", "trench_has": "no liner", "r²SCAN": {"drift_lost": 0.89, "in_each_sample": [0.9, 0.89], "whole_line's_resistance_against_that_with_diffuse_walls_percent": -2}, "PBEsol": {"drift_lost": 0.88, "in_each_sample": [0.88, 0.88], "whole_line's_resistance_against_that_with_diffuse_walls_percent": -3}, "LAK": {"drift_lost": 0.92, "in_each_sample": [0.93, 0.92], "whole_line's_resistance_against_that_with_diffuse_walls_percent": -1}}, {"face": "Rh(111), under a thin quenched layer of TiN", "trench_has": "a 1 nm liner", "note": "That face's own record has a doubt.", "r²SCAN": {"drift_lost": 0.82, "in_each_sample": [0.84, 0.8], "whole_line's_resistance_against_that_with_diffuse_walls_percent": -4}, "PBEsol": {"drift_lost": 0.82, "in_each_sample": [0.84, 0.8], "whole_line's_resistance_against_that_with_diffuse_walls_percent": -4}, "LAK": {"drift_lost": 0.83, "in_each_sample": [0.85, 0.82], "whole_line's_resistance_against_that_with_diffuse_walls_percent": -3}}, {"face": "Rh(111), under a thin quenched layer of TaN", "trench_has": "a 1 nm liner", "note": "That face's own record has a doubt.", "r²SCAN": {"drift_lost": 0.84, "in_each_sample": [0.85, 0.84], "whole_line's_resistance_against_that_with_diffuse_walls_percent": -4}, "PBEsol": {"drift_lost": 0.85, "in_each_sample": [0.85, 0.85], "whole_line's_resistance_against_that_with_diffuse_walls_percent": -4}, "LAK": {"drift_lost": 0.86, "in_each_sample": [0.86, 0.86], "whole_line's_resistance_against_that_with_diffuse_walls_percent": -3}}]}, "against_copper": {"about": "Copper's line is calculated likewise, in the same trench and functional, from 24 boundaries. Where a ratio stays near 1, a small error moves the widths a long way. Copper's calculated boundaries resist several times less than measured polycrystals imply, and some other metals' came nearer, so a comparison may well favour copper. An equal error in two conductors wouldn't cancel.", "with no liner, against copper with a 2 nm liner, in trenches of 9 to 50 nm": {"resistance_over_copper's_in_r²SCAN_by_width": [null, null, 0.507, 0.645, 0.815, 1.03, 1.34, 1.7], "trench_widths_at_which_it_resists_less_nm": {"r²SCAN": "9 to 19.1", "PBEsol": "9 to 20", "LAK": "9 to 16.9"}, "those_in_r²SCAN_if_boundaries_resisted_three_times_as_much": {"in both": "9 to 16.8", "in copper alone": "9 to 30.4"}}, "with a 0.5 nm liner, against copper with a 2 nm liner, in trenches of 9 to 50 nm": {"resistance_over_copper's_in_r²SCAN_by_width": [null, null, 0.613, 0.752, 0.917, 1.12, 1.41, 1.75], "trench_widths_at_which_it_resists_less_nm": {"r²SCAN": "9 to 16.7", "PBEsol": "9 to 17.5", "LAK": "9 to 15"}, "those_in_r²SCAN_if_boundaries_resisted_three_times_as_much": {"in both": "9 to 14.2", "in copper alone": "9 to 28"}}, "with a 1 nm liner, against copper with a 2 nm liner, in trenches of 9 to 50 nm": {"resistance_over_copper's_in_r²SCAN_by_width": [null, null, 0.758, 0.889, 1.04, 1.23, 1.49, 1.81], "trench_widths_at_which_it_resists_less_nm": {"r²SCAN": "9 to 14.1", "PBEsol": "9 to 14.6", "LAK": "9 to 12.7"}, "those_in_r²SCAN_if_boundaries_resisted_three_times_as_much": {"in both": "9 to 11.2", "in copper alone": "9 to 25.2"}}, "with no liner, against copper with a 1 nm liner, in trenches of 7 to 50 nm": {"resistance_over_copper's_in_r²SCAN_by_width": [null, 0.732, 0.866, 0.975, 1.11, 1.28, 1.52, 1.82], "trench_widths_at_which_it_resists_less_nm": {"r²SCAN": "7 to 12.5", "PBEsol": "7 to 13", "LAK": "7 to 11.1"}, "those_in_r²SCAN_if_boundaries_resisted_three_times_as_much": {"in both": "7 to 9.6", "in copper alone": "7 to 23.5"}}, "with a 1 nm liner, against copper with a 1 nm liner, in trenches of 7 to 50 nm": {"resistance_over_copper's_in_r²SCAN_by_width": [null, 1.25, 1.3, 1.34, 1.41, 1.52, 1.69, 1.94], "trench_widths_at_which_it_resists_less_nm": {"r²SCAN": "none", "PBEsol": "none", "LAK": "none"}, "those_in_r²SCAN_if_boundaries_resisted_three_times_as_much": {"in both": "none", "in copper alone": "7 to 15.8"}}}, "conventional_cell_by_method": {"r²SCAN": {"a_A": 3.8006}, "PBEsol": {"a_A": 3.7803}, "LAK": {"a_A": 3.8711}}, "primitive_cell_in_r²SCAN": {"vectors_A": [[0.0, 1.9003, 1.9003], [1.9003, 0.0, 1.9003], [1.9003, 1.9003, 0.0]], "fractional_sites": [["Rh", 0.0, 0.0, 0.0]]}, "notes_on_the_results": {"doubts": ["The bulk's resistivity in LAK differs from r²SCAN's by +31%, and its volume by +5.7%."]}, "run_times": ["r²SCAN relaxation of the crystal, with a search for lower electronic states, in the DFT code (1 atoms): 16 s on 16 vCPUs (AMD EPYC).", "PBEsol relaxation of the crystal, with a search for lower electronic states, in the DFT code (1 atoms): 15 s on 16 vCPUs (AMD EPYC).", "LAK relaxation of the crystal, with a search for lower electronic states, in the DFT code (1 atoms): 23 s on 32 vCPUs (AMD EPYC).", "r²SCAN phonons and phonon-limited resistivity, in the DFT code (1 atoms): 169 s on 32 vCPUs (Intel Xeon).", "PBEsol phonons and phonon-limited resistivity, in the DFT code (1 atoms): 72 s on 32 vCPUs (AMD EPYC).", "LAK phonons and phonon-limited resistivity, in the DFT code (1 atoms): 110 s on 32 vCPUs (AMD EPYC)."]}